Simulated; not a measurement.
{"formula": "Rb2Er2PaS6", "space_group": "C2/m", "property": "refractive index and optical absorption", "method": {"name": "r²SCAN+rVV10 by independent particles, moved to HSE06's gap, without excitons, local fields, phonons or spin–orbit coupling", "program": "our DFT code", "known_error": "We have no test on magnets or with 4f electrons held in the core, and in our tests on 54 other crystals with direct gaps over 1.2 eV, it missed the refractive index measured below the gap by 3% on average."}, "notes": ["Spin–orbit coupling, which is left out, splits a partly filled f shell, and may change the gap and this spectrum markedly.", "The onsets share the error of HSE06's gap. We have no test on such magnets, and in our tests on four magnetic dioxides of actinides HSE06 missed the measured gap by 0.3 eV on average.", "Coordinates of k are in the reciprocal axes of the conventional cell.", "The remaining notes are on the crystal's structure and ground state.", "Few compounds of Pa have been made, so a missing competing phase is likelier than usual.", "Er is calculated as trivalent, with its 4f electrons held in the core, so their moment and levels are left out. Its PAW file is pslibrary's, regenerated with an added f projector that was set by agreement with VASP.", "A partly filled 5f shell has several states in r²SCAN, and a calculation can end in one that is up to 0.1 eV per atom above the lowest, with another gap and another ranking of the magnetic orders.", "r²SCAN puts the filled 5f levels of protactinium too high and the empty ones too low, so the real gap may be much wider than r²SCAN's.", "The ground state's values with spin–orbit coupling are our DFT code's without it, plus the changes that VASP finds in r²SCAN, since our DFT code can't add it with our PAW files that hold 4f electrons in the core.", "r²SCAN+rVV10 can choose the wrong magnetic order, or give one to a crystal that really has none."], "caution": "Some of these results are doubtful; see the notes after them.", "values": {"refractive_index_at_long_wavelengths": 2.1, "electronic_permittivity": 4.41, "refractive_index_at_589_nm": 2.39, "refractive_index_at_589_nm_by_polarisation": {"perpendicular to the ab plane": 2.07, "along b": 2.53, "along a": 2.54}, "birefringence_at_long_wavelengths": 0.164, "birefringence_at_589_nm": 0.475, "abbe_number": null, "onset_of_direct_absorption_at_1_per_μm_eV": 2.02, "onset_above_band_gap_eV": 0.03, "onset_of_direct_absorption_at_10_per_μm_eV": 4.73, "direct_absorption_at_589_nm_per_μm": 3.8, "efficiency_of_an_ideal_solar_cell_0.5_μm_thick_by_direct_absorption_percent": 17.9}, "structure": {"cell": {"a": 6.905, "b": 11.979, "c": 8.09, "beta": 106.65}, "sites": [["Rb", "4g", 0, 0.1676, 0], ["Er", "4h", 0, 0.3337, 0.5], ["Pa", "2c", 0, 0, 0.5], ["S", "4i", 0.2712, 0, 0.311], ["S", "8j", 0.2299, 0.168, 0.6886]], "relaxed_in": "r²SCAN+rVV10", "starting_structure": "a calculated one from the Alexandria database"}, "ground_state": {"method": "r²SCAN+rVV10", "program": "our DFT code", "energy_above_hull_meV_per_atom": 11, "magnetic_order_without_4f_moments": "ferromagnetic", "kind_of_order_is_decided_in_this_method": false}, "notes_on_the_results": {"notes": ["Every transition is moved up by 1.28 eV, which makes the least direct gap 2.00 eV, as in HSE06. That is also its band gap, to within 0.02 eV.", "The transition across r²SCAN+rVV10's least direct gap, at the zone-boundary point k = (0, 1, 0), is weak: its Kane energy 2|p|²/m is 0.04 eV, as a mean over polarisations. The first transition at that point whose mean Kane energy is 1 eV or more lies 2.71 eV higher.", "Some polarisation reaches 1 per μm at 2.01 eV, and at 3.15 eV all of them do, a spread of 1.14 eV. The first polarisation lies along a and the last nearly perpendicular to the ab plane, 84° apart. In between, the strongest absorption falls back to 1.2 per μm, at 2.66 eV.", "Up to 9 eV, the mean ε₂, smoothed by 0.1 eV, has peaks of 1.1 at 2.2 eV, 6.1 at 5.1 eV, 5.6 at 5.7 eV and 6.9 at 8.6 eV.", "Light of 589 nm lies above the direct gap, so the index there is the real part of a complex one, which we haven't tested and which can change fast with the wavelength. The mean index doesn't rise from 656 nm to 486, where it is 2.24 and 2.12, so it has no Abbe number.", "Sunlight (AM1.5G) offers 14.8 mA/cm² above the band gap of 1.99 eV, of which a film 500 nm thick on a mirror, with no reflection at its front, absorbs 11.6. With only the radiative loss of a perfect absorber with that gap, a film's efficiency would be 17.9%. That is as uncertain as the absorption near the edge.", "The shift exceeds the gap that it corrects, so the strength of the absorption near the edge is uncertain. Where that absorption is strong, the index is uncertain too, even at long wavelengths. In a magnet one shift for all transitions is crude, and those within an ion's own shell, which colour many such crystals, are missing. With Pa, spin–orbit coupling could lower the edge by anything from almost nothing to about 1.2 eV, and no value from this spectrum is corrected for that. If p, d or f levels of Pa form a band edge, spin–orbit coupling mixes them, which can brighten a weak or forbidden transition, though not one that parity forbids, and can shrink the spread between polarisations. The 4f electrons of Er are held in the core, so every transition from or to them is missing, and the real crystal can absorb light below these onsets. r²SCAN+rVV10 misplaces the f levels of Pa, so the transitions from or to them are unreliable.", "The remaining notes are on the crystal's structure and ground state.", "The ground state's moments on protactinium are the spins alone, without the orbital moments that spin–orbit coupling brings. The real moments on protactinium, and their order, may be quite different, or they may vanish.", "The magnetic order is undecided, since the lowest states are too close to rank with confidence."]}, "run_times": {"this_property": ["Our DFT code, HSE06 single point with band energies, 2 runs (11 atoms, 3×3×3 k-mesh, bands at 5 k-points, spin-polarised): 4.1 to 4.4 min each on 16 vCPUs (Intel Xeon).", "Our DFT code, PBEsol+U single point, 2 runs (11 atoms, 12 k-points, spin-polarised): 18 s to 3.2 min each on 4 vCPUs (Intel Xeon).", "Our DFT code, PBEsol+U search for the lowest filling of the orbitals (11 atoms, 12 k-points, spin-polarised, light settings): 26 s on 4 vCPUs (Intel Xeon).", "Our DFT code, r²SCAN+rVV10 single point with independent-particle optics, 2 runs (11 atoms, 144 k-points, spin-polarised): 49 s (1 k-point for the optics, 40 empty bands) and 18 min (79 empty bands, k·p interpolation between the k-points) on 16 vCPUs (Intel Xeon).", "Together these used 7.6 vCPU-hours."]}}